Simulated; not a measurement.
{"formula": "MgPd3Ag", "space_group": "C2/c", "property": "plasma frequency and Fermi velocity", "method": {"name": "r²SCAN", "program": "The DFT code and BoltzTraP2 26.3.1", "known_error": "In our tests on 28 metals, its plasma frequencies missed the measured ones by 13% in the median and were mostly too high, most of all in the magnets Fe and FeSn, at 1.7 and 2.6 times the measured."}, "notes": ["BoltzTraP2 interpolated the bands from 3064 irreducible k-points. The sums over the Fermi surface are at 300 K, without spin–orbit coupling. The plasma frequency is Drude's, unscreened. All electrons are taken to have one mean free path λ, which isn't calculated. Correlations that make electrons heavier are left out."], "structure": {"cell": {"a": 4.782, "b": 14.237, "c": 4.787, "beta": 106.34}, "sites": [["Mg", "4e", 0, 0.147, 0.25], ["Pd", "4e", 0, 0.55, 0.25], ["Pd", "4e", 0, 0.7489, 0.25], ["Pd", "4e", 0, 0.9482, 0.25], ["Ag", "4e", 0, 0.3509, 0.25]], "relaxed_in": "r²SCAN", "starting_structure": "a calculated one from the Alexandria database"}, "values": {"plasma_frequency_eV": 5.06, "rms_fermi_velocity_1e5_m_per_s": 7.02, "resistivity_times_mean_free_path_1e-16_ohm_m2": 14.3, "lowest_plasma_frequency_eV": 4.19, "highest_plasma_frequency_eV": 5.5, "resistivity_times_mean_free_path_along_best_axis_1e-16_ohm_m2": 11.9, "resistivity_times_mean_free_path_along_worst_axis_1e-16_ohm_m2": 20.3}, "ground_state": {"method": "r²SCAN", "program": "dft", "energy_above_hull_meV_per_atom": 28, "magnetic_order": "none"}, "notes_on_the_results": {"notes": ["The plasma frequency is 5.50 eV at 4° from c, 5.38 at 4° from the normal to the bc plane and 4.19 along b, with a root mean square of 5.06. On their own k-mesh, these sums have 0.31 states per eV and atom at the Fermi level.", "The resistivity times λ is 11.9 × 10⁻¹⁶ Ω m² along [101], 12.9 along [10−1] and 20.3 along b, with a harmonic mean of 14.3."]}, "run_times": {"this_property": ["r²SCAN single point with band energies, 10 runs (10 atoms, 320 k-points): from 13 s (bands at 153 k-points) to 28 s (bands at 1,022 k-points) on 16 vCPUs (AMD EPYC), summing to 3.4 min.", "BoltzTraP2, band interpolation and Boltzmann transport, 4 runs (10 atoms, 7 bands): from 10 s (445 irreducible k-points) to 72 s (3,064 irreducible k-points) on 4 vCPUs (AMD EPYC), summing to 1.8 min.", "Together these used 62 vCPU-minutes."]}}